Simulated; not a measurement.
{"formula": "EuC2O2N2", "space_group": "R3c", "property": "band gap and magnetic moments under pressure", "method": {"name": "r²SCAN, from cells of slightly less and more volume with the shape and atoms relaxed, at 0 K", "program": "dft", "known_error": "In our tests of r²SCAN on nine mostly stiff crystals without moments, the gap's dE/d ln V was on average 1.0 eV from the measured one and its dE/dP 7 meV per GPa, though a soft crystal's error per GPa can be many times that, and those tests say nothing of a magnet's slopes."}, "notes": ["The remaining notes are on the crystal's structure and ground state.", "r²SCAN can make the volume of a compound of divalent Eu 5% too small.", "r²SCAN puts europium's filled 4f states too high, so the real gap may be much wider than r²SCAN's.", "r²SCAN can choose the wrong magnetic order, or give one to a crystal that really has none."], "structure": {"cell": {"a": 11.844, "c": 12.371}, "sites": [["Eu", "18b", 0.0036, 0.3584, 0], ["C", "18b", 0.1208, 0.0216, 0.1383], ["C", "18b", 0.1267, 0.0406, 0.8774], ["O", "18b", 0.1395, 0.4262, 0.8114], ["O", "18b", 0.1664, 0.4161, 0.5379], ["N", "18b", 0.0228, 0.1253, 0.637], ["N", "18b", 0.0424, 0.131, 0.379]], "relaxed_in": "r²SCAN", "starting_structure": "a measured one from the Crystallography Open Database"}, "values": {"gap_slope_with_pressure_meV_per_GPa": -49.5, "gap_slope_with_log_volume_eV": 2.68, "least_direct_gap_slope_with_log_volume_eV": 2.66, "log_moment_slope_with_log_volume": -0.01, "hydrostatic_bulk_modulus_GPa": 54.2}, "ground_state": {"method": "r²SCAN", "program": "dft", "energy_above_hull_meV_per_atom": 1, "band_gap_eV": 0.43, "magnetic_order": "ferromagnetic"}, "notes_on_the_results": {"notes": ["With 2% less and more volume (steps of 0.02 in ln V), and the shape and atoms relaxed, in the same magnetic order, the pressure changes by +1.15 and −1.02 GPa, which is a bulk modulus of 54.2 GPa. Each 1% of volume changes a by 0.16% and c by 0.68%.", "The r²SCAN gap changes by −51 meV when squeezed and by +56 meV when stretched, so dE/d ln V is 2.68 eV and dE/dP is −49.5 meV per GPa.", "The least direct gap changes by −51 meV when squeezed and by +55 meV when stretched, so its dE/d ln V is 2.66 eV and its dE/dP is −49.0 meV per GPa.", "The integral of the spin density's size, which is 1.02 μB per atom, changes by +0.01% when squeezed and by −0.02% when stretched, so d ln m/d ln V is −0.01. The net moment doesn't change."]}, "run_times": {"this_property": ["r²SCAN relaxation in a fixed cell, 5 runs (42 atoms, 108 k-points, spin-polarised): from 78 s (4 steps) to 2.6 min (3 steps) on 16 vCPUs, summing to 8.6 min.", "r²SCAN single point with band energies, 3 runs (42 atoms, 108 k-points, bands at 26 k-points, spin-polarised): 62 to 69 s each on 16 vCPUs (AMD EPYC), summing to 3.2 min.", "Together these used 3.1 vCPU-hours."]}}